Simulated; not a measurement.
{"formula": "FrLuF4", "space_group": "C2/c", "property": "electric field gradients and quadrupole couplings", "method": {"name": "r²SCAN", "program": "dft", "known_error": "In our tests on 74 crystals, 83 quadrupole couplings of various elements lay typically 10% from the measured ones, and within 25% four times in five, though small ones can be far off."}, "notes": ["The gradients are for atoms at rest. Vzz is the tensor's principal value of largest size. A coupling is the size of eQVzz/h, for the isotope's tabulated quadrupole moment Q (Stone, IAEA, INDC(NDS)-0833, 2021). A site's number counts its element's sites in the structure's order.", "Spin–orbit coupling is left out, which can move the gradients at and beside Lu. In our tests it moved some heavy elements' by next to nothing, and Bi's in Bi₂Se₃ by over half.", "We haven't compared a gradient at Fr with measurement, so the known error doesn't cover it.", "The remaining notes are on the crystal's structure and ground state.", "Nearly all the compounds of Fr from which the hull is built are copies of like elements' compounds, so a missing competing phase is likelier than usual.", "r²SCAN puts Lu's filled 4f levels above fluorine's 2p band, so a fluoride's gap can be too narrow in r²SCAN. In our tests two Lu fluorides' gaps lay 1.2 to 1.3 eV under those with Y in place of Lu, against 0.2 to 0.3 in HSE06.", "The gap of a halide in r²SCAN is typically 25 to 35% too narrow, by our tests.", "With spin–orbit coupling a gap in r²SCAN is usually too narrow, so it needn't be nearer the real one than the gap without."], "caution": "Some of these results are doubtful; see the notes after them.", "values": {"sites": {"Fr": {"Vzz_1e21_V_per_m2": -24.0, "asymmetry": 0.21}, "Lu": {"Vzz_1e21_V_per_m2": 14.1, "asymmetry": 0.72, "Vzz_axis": "at 75° to its shortest bond (to F)", "isotope": "175Lu", "quadrupole_coupling_size_MHz": 1193, "highest_NQR_line_MHz": 242}, "F1": {"Vzz_1e21_V_per_m2": 1.5, "asymmetry": 0.96}, "F2": {"Vzz_1e21_V_per_m2": 2.56, "asymmetry": 0.8}}}, "structure": {"cell": {"a": 8.771, "b": 12.803, "c": 5.651, "beta": 123.09}, "sites": [["Fr", "4e", 0, 0.1414, 0.25], ["Lu", "4e", 0, 0.5833, 0.25], ["F", "8f", 0.1502, 0.307, 0.6996], ["F", "8f", 0.1643, 0.4636, 0.1865]], "relaxed_in": "r²SCAN", "starting_structure": "a guess, made by putting other elements into another crystal's structure, with its cell estimated from like compounds, by learned potentials and a fit to DFT's volumes"}, "ground_state": {"method": "r²SCAN", "program": "dft", "energy_above_hull_meV_per_atom": 72, "magnetic_order": "none"}, "notes_on_the_results": {"notes": ["Where the asymmetry is near 1, Vzz's sign and axis say little."]}, "run_times": {"this_property": ["r²SCAN single point with electric field gradients (12 atoms, 147 k-points): 43 s on 4 vCPUs (Intel Xeon)."]}}